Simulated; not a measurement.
{"material": "amorphous SiO₂/largely crystalline HfO₂ with an oxide layer of 75% Y and 25% Tl", "family": "dipole layers between amorphous silica and largely crystalline hafnia", "design": {"dopant": "Tl", "codopant": "Y", "share": 75}, "added_cations_1e14_per_cm2": {"Tl": 1.81, "Y": 5.44}, "method": "Learned potentials made this structure. NEP89 quenched the two films, and PET-MAD relaxed them, and then, with every mass set to 25 u, melted the middle of the stack at 5000 K, held it at 3200 K for 4.5 ps, cooled it to 1400 K in 9 ps and then to 100 K, and relaxed it. r²SCAN in our DFT code at 500 eV (PAW, Γ point, dipole correction) then relaxed it for up to 12 steps, towards 0.12 eV/Å. Atoms tagged 0 stayed where the potentials put them, and those tagged 2 moved as one body. The undoped stacks' and crystalline oxides' values were calculated beforehand in our DFT code, with the same PAW files. A threshold shift is the vacuum step of a blank, which is the same stack with a layer of HfO₂, less this stack's.", "check_against_measurements": {"summary": "This method missed its check against measured shifts twice. At first, against the stack with no layer, only three of La, Al, Y, Mg and Sc had the right sign, where four were asked. The blank was brought in after that, and Ti, Ta, Sr and three lanthanides were tried, the last with Y standing in for them in the melt. Differences between layers were then 0.32 V off (root mean square), where 0.25 was allowed and predicting no change gives 0.44. Against the blank, ten of the 11 shifts were too negative, and two of the three measured as positive weren't reproduced. The most negative shift was about twice the largest reported for it, and for the four new elements with negative measured shifts, differences were no better than predicting none. So the check supports a large change's direction, and not its size. Most measured doses are unknown, and two values are inferred from abstracts. The other elements, and the gap, thickness and energy, are unchecked.", "properties": {"threshold shift": {"bar": "missed, with differences between layers 0.32 V off, where 0.25 was allowed and predicting no change gives 0.44, and two of three measured positive shifts not reproduced", "least_change_taken_as_resolved": "0.75 V"}}}, "limits": "There is no silicon channel, gate metal or fixed charge, and the layer was put at the interface by hand. The potentials have no explicit long-range electrostatics. PET-MAD's energies favour large dipoles more than r²SCAN's do, so it probably exaggerates differences between layers. The slab's free faces can set its gap. The melt's height is fixed by an assumed volume for each oxide, which the added thickness mostly repeats.", "zero_of_the_shifts": "The blank only adds HfO₂ to HfO₂, which should shift nothing, yet its vacuum step lies 0.26 ± 0.05 V from that of the stack with no layer, for an unknown cause. So the zero of these shifts is unsure by about that much, and those from the blank were mostly more negative than the measured ones.", "cells": 126, "threshold_shift_V": {"mean": -0.614, "standard_error": 0.071}, "added_thickness_angstrom": {"mean": 2.607, "standard_error": 0.022}, "slab_gap_r2SCAN_plus_HSE06_opening_eV": {"mean": 4.479, "standard_error": 0.055}, "energy_per_cation_from_crystalline_oxide_eV": {"mean": -0.244, "standard_error": 0.029}, "single_cells_shifts_V": [-0.43, -0.24, -0.16, -0.58, -0.15, -0.53, -1.58, -0.19, -1.05, -0.91, -0.36, -0.54, 0.2, 0.31, 1.1, -1.77, -1.99, 0.14, 0.37, -0.54, 0.18, -0.64, -0.61, -0.86, 0.14, -1.45, -0.31, -0.79, -0.04, -0.76, 0.31, -1.31, -0.34, 0.57, -0.07, -1.88, -0.24, -0.19, -0.71, -0.13, 2.04, -0.84, -0.48, -1.34, -1.08, -0.38, -2.0, -1.34, 0.13, -0.21, 0.18, -0.37, -1.65, -1.2, -0.26, -1.76, -0.15, -0.98, -1.08, -0.31, -0.38, -1.0, 0.17, -0.37, -0.68, -0.81, -0.61, -0.09, -0.78, -1.59, 0.31, 0.23, -0.17, -1.77, -1.32, -0.58, -1.97, -1.45, 0.51, -0.88, -0.0, -1.31, -2.92, -0.99, -0.67, -0.6, -0.34, -1.01, -2.21, -0.79, -1.37, 0.24, -1.5, -0.43, 0.67, -0.92, 0.07, -0.49, 0.25, -1.11, -0.83, 0.4, -2.53, 0.52, -1.34, -0.47, -0.34, -0.87, -1.11, 0.53, -0.95, -0.41, -1.41, -1.65, -2.31, -1.77, 0.25, -0.93, 0.07, -0.8, -0.98, 0.69, -1.59, 0.73, -0.36, -0.16], "report": "Means over 126 cells, each ± its standard error. Learned potentials melted, quenched and relaxed them, and r²SCAN relaxed their middles further.\nLeft out: 2 because an atom of the melt reached an outer face.\nThreshold shift from the blank: −0.61 ± 0.07 V. Single cells scatter by 0.80 V, with quartiles of −1.08, −0.56 and −0.14 V.\nThat is a dipole of −0.22 ± 0.03 D for each added cation, counted positive where the hafnia's side is positive.\nFrom the stack with no layer, the shift would be −0.35 ± 0.08 V. The check against measurements didn't settle which zero is better.\nFormal ionic charges on the same atoms, with no electronic screening, would give −1.11 ± 0.31 V from the blank.\nIn 3 of the cells, HSE06 at fixed atoms moves the shift by −0.01 ± 0.02 V. That isn't included.\nNo measured shift was compared for Tl.\nMeasured with Y alone, in other stacks: −0.14 V for 0.1 nm of its oxide, and −0.22 V for 0.7 nm (Zheng et al., IEEE Transactions on Electron Devices, 2022).\nTl: effective coordination number 4.1, with Tl–O bonds of 2.70 Å. Of its oxygens, 61% also bind Si and 45% Hf. Its depths have a standard deviation of 2.0 Å.\nY: effective coordination number 5.2, with Y–O bonds of 2.25 Å. Of its oxygens, 43% also bind Si and 62% Hf. Its depths have a standard deviation of 1.9 Å.\nAgainst the stack with no layer, Si–O–Si bridges change by −1.7 ± 0.2 a cell, and oxygens on just one Si by +3.6 ± 0.4. Against the blank, whose HfO₂ itself opens about two bridges, they change by +0.3 ± 0.2 and −0.5 ± 0.4.\nThickness added to the stack with no layer: +2.61 ± 0.02 Å. The melt was held 2.68 Å taller, by an assumed 36.9 Å³ for each added cation with its oxygen, so this thickness mostly repeats an input.\nGap of the whole slab: 4.48 ± 0.05 eV, against 5.09 in the blank. It is r²SCAN's mean of 3.71 eV, plus the 0.77 eV that HSE06 adds in 3 of the cells.\nIn r²SCAN the highest filled state lies 80% on O, 15% on Tl, with 18% in the two unmelted outer layers. In r²SCAN the lowest empty state lies 42% on O, 29% on Hf, 20% on Tl, 6% on Y, with 41% in the two unmelted outer layers. A state's shares are as our DFT code divides it among the atoms, and another division would give other shares.\nEnergy to take in a cation from Tl₂O (space group 166, at its PBEsol structure) and Y₂O₃ (space group 206, relaxed in r²SCAN in VASP): −0.24 ± 0.03 eV. It includes what the fast quench leaves in the glass.\nr²SCAN's root mean square force on the melted atoms was 0.19 eV/Å before it relaxed them. The largest force left in a cell has a median of 0.10 eV/Å, and is at most 1.16.", "run_times": ["melt and quench of 2 cells with the learned potential PET-MAD, 64 runs (162 atoms): 1,993 to 5,493 s each on 4 vCPUs (AMD EPYC, Intel Xeon).", "r²SCAN relaxation in our DFT code, 126 runs (162 atoms): 98 to 1,571 s each on 16 vCPUs (AMD EPYC, Intel Xeon).", "HSE06 single point in our DFT code, 3 runs (162 atoms): 834 to 1,563 s each on 16 vCPUs (Intel Xeon)."]}